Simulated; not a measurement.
{"formula": "Ag2PdBr5", "space_group": "Cmcm", "property": "band gap", "method": {"name": "HSE06, without phonons or spin–orbit coupling", "program": "dft", "known_error": "In our tests HSE06 closed several narrow gaps, of up to 0.3 eV, and an optical one of 0.75 eV. A zero can also be false where the real crystal has a lower symmetry."}, "notes": ["The calculation keeps the crystal's symmetry, so it could miss a gap that needs orbitals or charges to order, or atoms to pair."], "caution": "The crystal's structure or ground state is in some doubt; see the notes after the results.", "values": {"band_gap_eV": 0.0}, "structure": {"cell": {"a": 5.503, "b": 12.535, "c": 12.614}, "sites": [["Ag", "8f", 0, 0.1665, 0.07], ["Pd", "4c", 0, 0.7951, 0.25], ["Br", "4c", 0, 0.2922, 0.25], ["Br", "8f", 0, 0.0618, 0.6175], ["Br", "8f", 0, 0.3417, 0.6052]], "relaxed_in": "r²SCAN+rVV10", "starting_structure": "a calculated one from the Alexandria database"}, "ground_state": {"method": "r²SCAN+rVV10", "program": "dft", "energy_above_hull_meV_per_atom": 30, "band_gap_eV": 0.0, "magnetic_order": "none"}, "notes_on_the_results": {"notes": ["The remaining notes are on the crystal's structure and ground state.", "The crystal's relaxation moved far from the starting structure.", "In our runs, under 1% of the halogen-rich crystals that began from a measured structure were metals without moments. So the real crystal may distort, split its valences or take moments, and have a gap, though HSE06 seldom opened one in such a metal's own structure."]}, "run_times": {"this_property": ["HSE06 single point with band energies (16 atoms, 75 k-points, bands at 8 k-points): 44 s on 32 vCPUs (AMD EPYC).", "HSE06 single point (16 atoms, 75 k-points): 32 s on 32 vCPUs (AMD EPYC).", "Together these used 41 vCPU-minutes."]}}